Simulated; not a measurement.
{"formula": "Fe2IrPt9", "space_group": "P4/mmm", "property": "electric field gradients and quadrupole couplings", "method": {"name": "r²SCAN", "program": "dft", "known_error": "These runs use the DFT code's usual PAW data, as the ground state did."}, "notes": ["The gradients are for atoms at rest. Vzz is the tensor's principal value of largest size. A coupling is the size of eQVzz/h, for the isotope's tabulated quadrupole moment Q (Stone, IAEA, INDC(NDS)-0833, 2021). A site's number counts its element's sites in the structure's order.", "Spin–orbit coupling is left out, which can move the gradients at and beside Ir and Pt. In our tests it moved some heavy elements' by next to nothing, and Bi's in Bi₂Se₃ by over half.", "The remaining notes are on the crystal's structure and ground state.", "r²SCAN puts the magnetic metals Cr, Fe and Co too low in energy beside many of their compounds, so one that has been made can seem unstable, most of all where that element is among its competing phases.", "r²SCAN can give a metal moments that are too large, or that the real one lacks, and can choose the wrong order."], "caution": "Some of these results are doubtful; see the notes after them.", "structure": {"cell": {"a": 3.897, "c": 11.673}, "sites": [["Fe", "2g", 0, 0, 0.3326], ["Ir", "1a", 0, 0, 0], ["Pt", "1c", 0.5, 0.5, 0], ["Pt", "2e", 0, 0.5, 0.5], ["Pt", "2h", 0.5, 0.5, 0.3357], ["Pt", "4i", 0, 0.5, 0.1702]], "relaxed_in": "r²SCAN", "starting_structure": "a calculated one from the Alexandria database"}, "values": {"sites": {"Fe": {"Vzz_1e21_V_per_m2": -1.0, "asymmetry": 0.48}, "Ir": {"Vzz_1e21_V_per_m2": 4.87, "asymmetry": 0.01, "Vzz_axis": "along c", "isotope": "191Ir", "quadrupole_coupling_size_MHz": 96.0, "highest_NQR_line_MHz": 48.0}, "Pt1": {"Vzz_1e21_V_per_m2": null}, "Pt2": {"Vzz_1e21_V_per_m2": -5.95, "asymmetry": 0.2}, "Pt3": {"Vzz_1e21_V_per_m2": -5.16, "asymmetry": 0.33}, "Pt4": {"Vzz_1e21_V_per_m2": -2.67, "asymmetry": 0.38}}}, "ground_state": {"method": "r²SCAN", "program": "dft", "energy_above_hull_meV_per_atom": 56, "magnetic_order": "antiferromagnetic"}, "notes_on_the_results": {"notes": ["In 10²¹ V/m², Vzz comes out as +1.61 (asymmetry 0.15) at Pt1. That isn't given as a value, since it changes much with the k-points.", "At Ir, a coarser mesh of k-points changes the gradient by 12%.", "By Löwdin's projections in the DFT code, Ir's d orbitals hold 7.94 electrons, and dxy + dx²−y² − (dxz + dyz)/2 − dz² is +0.04, with z along the axis of Vzz. These counts move charge from anions to cations, so they compare only between sites with like neighbours, and to about 0.03 electron. A positive imbalance makes Vzz more positive, but uneven p orbitals, which aren't counted, often outweigh it.", "The gradient at Pt2, Pt3 and Pt4 is what is left of large parts that cancel.", "The gradient at Ir is less sure than the known error says.", "At Fe, Pt2, Pt3 and Pt4, a coarser mesh of k-points may change the gradient by up to a quarter, or by 0.04 × 10²¹ V/m² where it is small.", "We haven't compared a gradient at Pt2, Pt3 and Pt4 with measurement, so the known error doesn't cover it.", "The gradients are those of the magnetic state, whose order, uneven filling of the orbitals or slight distortion can give a site a gradient or an asymmetry that the structure's symmetry forbids. Where it makes a site's atoms differ, the largest is given. Vzz runs from −5.95 to −4.36 at Pt2. An NQR line leaves out the hyperfine field of that order, which would split it."]}, "run_times": {"this_property": ["r²SCAN single point with electric field gradients (24 atoms, 528 k-points, spin-polarised): 4.9 min on 16 vCPUs (Intel Xeon).", "r²SCAN single point with electric field gradients on a coarser k-mesh as a check (24 atoms, 320 k-points, spin-polarised): 4.6 min on 16 vCPUs (Intel Xeon).", "r²SCAN single point (24 atoms, 400 k-points, spin-polarised): 2.7 min on 16 vCPUs (Intel Xeon).", "Together these used 3.3 vCPU-hours."]}}